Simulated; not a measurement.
{"molecule": "SbH2(NCO)", "what": "The cross section and rate for the ionisation of dihydrido(isocyanato)antimony by electrons, with its polarisability, in the gas", "formula": "CH2NOSb", "ligands": {"NCO": "isocyanato"}, "about": "Each species is calculated as one molecule in vacuum, in its lowest form found. Molecules are chosen to fill series, and some have never been made.", "series": ["The ions of MH2(NCO), in the gas", "The ions of Sb(NCO)X2, in the gas", "The ions of SbH2X, in the gas", "The ions of SbH₃₋ₙ(NCO)ₙ, in the gas"], "method": {"structure": "The lowest form found of the neutral, a singlet, from starts that the learned potential OrbMol-v2 proposed. It was relaxed in ωB97X-D3(BJ), in PySCF.", "cross_section": "The binary-encounter-Bethe (BEB) model of Kim and Rudd (Phys. Rev. A 50, 3954), a formula with no fitted constant, on the binding and kinetic energies of Hartree–Fock orbitals from PySCF 2.15.1. Those are in def2-TZVP. The level with the largest share (92%) of the orbital that ωB97X-D3(BJ)'s ion lacks is moved to ωB97M-V's vertical ionisation energy, as is any that lies above that, and the others keep Hartree–Fock's energies, which are often too deep. The rates depend strongly on those levels, so they're rougher than the peak. It's the total over all the ions that a collision gives, but leaves out excitation followed by autoionisation. Orbitals of like energies are listed together. Atoms beyond Ne have that basis uncontracted, and SBKJC core potentials, after Huo and Kim (Chem. Phys. Lett. 319, 576). Ionisation from those cores is left out.", "on_G₀W₀'s_levels": "The same sum, on ωB97X-D3(BJ)'s orbitals in that basis, with their binding energies from PySCF's G₀W₀ (density-fitted, by analytic continuation), and with no level moved. Each estimates a band of the photoelectron spectrum, without spin–orbit coupling, though beyond about 20 eV a real band often breaks up into satellites. Levels that DFT puts deeper than 40 eV only keep DFT's energies, and are marked so. A level's make-up is Löwdin's, in the free atoms' orbitals.", "dipole_and_polarisability": "ωB97M-V without its VV10 term, in PySCF, with all electrons in x2c-TZVPPall and diffuse functions. The polarisability is the electronic part alone, from the dipole in small static fields."}, "checks_against_measurements": ["On 13 measured peak cross sections of main-group molecules (etchants, CO2 and halides of Si, Ga, Ge and Sn), BEB on Hartree–Fock's levels is off by a mean of 1.54 Å² (20.6%), and it misses the limits that were set beforehand (20% in values, 50% in their differences, and 85% of those with the right sign). Its mean signed error is -9.8%, and its largest is 3.71 Å². Its differences between related molecules are 38% off, and 10 of the 11 that are clearly not zero have the right sign. On those 13, BEB on G₀W₀'s levels is off by 22.7%, and misses the limits too. On 7 more (alcohols, oxides of nitrogen and C2H2), which are too few to judge, the two are off by 12.5% and 20.6%, or 16.1% and 19.5% with a rough value for SiMe4.", "The rates, and the cross sections away from the peak, aren't checked.", "On 240 measured photoelectron bands up to 20 eV, of 50 small closed-shell molecules with no metal (matched in order), G₀W₀ is off by a mean of 0.24 eV (1.6%) and at most 1.0 eV, which passes the limit of 3% that was set beforehand. On 58 measured first bands of closed shells, many with heavy atoms, G₀W₀ is off by a mean of 0.15 eV (1.3%) and at most 0.5 eV, which passes the limit of 3% that was set beforehand. Radicals' aren't checked.", "On 16 measured polarisabilities (of hydrides, halides, three metallocenes and OsO4), ωB97M-V is off by a mean of 0.31 Å³ (3.6%), which passes the limit of 6% that was set beforehand, as do its trends. It had no case like this one, so this counts as unchecked."], "vertical_ionisation_energy_eV": {"ωB97M-V": 9.81, "PBE0-D3(BJ)": 9.67, "r²SCAN-D4": 9.57, "B2GP-PLYP-D3(BJ)": 9.78, "CCSD(T)": 9.84}, "Hartree–Fock_orbitals_[binding_eV,kinetic_eV,electrons]": [[10.1, 20.6, 2, "moved to the ionisation energy"], [11.6, 43.4, 2], [12.9, 40.9, 2], [13.7, 20.2, 2], [16.7, 36.7, 2], [17.4, 45.1, 4], [19.6, 67.0, 2], [22.2, 25.2, 2], [33.7, 58.3, 2], [39.5, 74.8, 2], [309.9, 435.9, 2], [423.8, 601.9, 2], [560.5, 794.4, 2]], "BEB_cross_section_Å²": {"10 eV": 0.0323, "12 eV": 0.418, "15 eV": 1.37, "20 eV": 3.2, "30 eV": 6.04, "50 eV": 8.33, "70 eV": 8.84, "100 eV": 8.62, "200 eV": 6.88, "500 eV": 4.06, "1000 eV": 2.47}, "its_peak": {"eV": 74, "Å²": 8.85}, "BEB_rate_coefficient_for_Maxwellian_electrons_m³_per_s": {"kT = 2 eV": {"value": 2.3e-16, "with_the_methods'_highest_and_lowest_ionisation_energies": [2.3e-16, 2.6e-16]}, "kT = 3 eV": {"value": 1.8e-15, "with_the_methods'_highest_and_lowest_ionisation_energies": [1.8e-15, 2e-15]}, "kT = 5 eV": {"value": 1.2e-14, "with_the_methods'_highest_and_lowest_ionisation_energies": [1.2e-14, 1.2e-14]}, "kT = 10 eV": {"value": 6.1e-14, "with_the_methods'_highest_and_lowest_ionisation_energies": [6.1e-14, 6.3e-14]}}, "on_G₀W₀'s_levels": {"G₀W₀_levels_[binding_eV,kinetic_eV,electrons,make-up]": [[10.0, 27.0, 2, "41% Sb 5p, 20% N 2p"], [10.9, 48.8, 2, "50% N 2p, 33% O 2p"], [12.0, 38.5, 2, "33% N 2p, 30% O 2p"], [13.0, 18.5, 2, "46% H 1s, 37% Sb 5p"], [15.2, 43.4, 2, "35% N 2p"], [15.8, 43.2, 4, "36% O 2p, 35% C 2p"], [17.2, 68.9, 2, "61% O 2p, 21% O 2s"], [20.0, 20.5, 2, "47% Sb 5s, 27% N 2p"], [28.6, 59.5, 2, "46% N 2s, 27% C 2p"], [33.6, 76.0, 2, "55% O 2s"], [283.1, 435.2, 2, "99% C 1s", "DFT's"], [392.5, 601.3, 2, "100% N 1s", "DFT's"], [523.9, 793.7, 2, "100% O 1s", "DFT's"]], "BEB_cross_section_Å²": {"10 eV": 0.00547, "12 eV": 0.397, "15 eV": 1.47, "20 eV": 3.64, "30 eV": 6.77, "50 eV": 9.25, "70 eV": 9.77, "100 eV": 9.5, "200 eV": 7.55, "500 eV": 4.44, "1000 eV": 2.7}, "its_peak": {"eV": 74, "Å²": 9.78}, "BEB_rate_coefficient_for_Maxwellian_electrons_m³_per_s": {"kT = 2 eV": 2.4e-16, "kT = 3 eV": 2e-15, "kT = 5 eV": 1.3e-14, "kT = 10 eV": 6.8e-14}, "agreement": "Its first level, at 9.96 eV, is 1% above ωB97M-V's vertical ionisation energy. Its peak is 10% above that on Hartree–Fock's levels, and its rate at kT = 3 eV is 8% above theirs."}, "in_ωB97M-V": {"dipole_moment_D": 3.3, "mean_polarisability_Å³": 9.51}, "atoms_in_ωB97X-D3(BJ)_Å": "Sb 0.000 0.000 0.000; H 0.576 0.721 1.429; H 1.587 -0.194 -0.584; O -1.882 2.735 -2.382; C -1.104 2.233 -1.667; N -0.264 1.781 -0.935", "run_times": ["ωB97X-D3(BJ) relaxations of a neutral species, with its vibrations, and its single points in four functionals and with spin–orbit coupling, and its ions at that structure, its Hartree–Fock orbitals and its dipole in small fields, in PySCF (6 atoms): 305 s on 4 vCPUs (AMD EPYC).", "ωB97X-D3(BJ) single points of a neutral and its cation, with the neutral's Hartree–Fock orbitals and G0W0 levels, in PySCF (6 atoms): 28 s on 4 vCPUs (AMD EPYC)."]}